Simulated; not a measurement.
{"material": "amorphous Fe₃₉B₂₅Co₂₁Y₁₅", "nominal_atomic_percent": {"B": 25.0, "Co": 21.0, "Fe": 39.0, "Y": 15.0}, "how_its_cells_were_made": "The learned potential PET-OMat-S 1.0 cooled 4 melts of about 100 atoms (starting temperature 3100 to 3300 K) at 85 to 90 K/ps, with its pressure corrected to DFT's, to 45% of their starting temperature, and then to 300 K in a few ps. VASP, in r²SCAN at one k-point, with collinear spin from a ferromagnetic start, then relaxed each glass's atoms and volume at 0 K. So fast a quench leaves more disorder than a real glass has, and the composition may really crystallise or unmix.", "cell": "Number 1 of 3. One cell's values scatter about the glass's.", "atoms_in_the_cell": {"B": 24, "Co": 21, "Fe": 38, "Y": 15}, "structure": {"method": "A learned potential's quench, relaxed in r²SCAN by VASP.", "cubic_cell_side_angstrom": 10.793, "positions_angstrom": {"B": [[9.85, 5.68, 9.92], [0.77, 2.02, 10.73], [3.36, 10.03, 0.5], [2.07, 4.05, 8.69], [5.73, 9.96, 9.23], [5.45, 0.34, 8.02], [6.37, 1.79, 1.91], [7.63, 4.92, 7.78], [10.36, 7.28, 9.2], [7.64, 3.12, 4.9], [2.6, 1.51, 2.69], [5.66, 5.02, 2.22], [2.31, 3.87, 5.57], [6.1, 4.26, 7.42], [3.82, 7.22, 0.78], [10.55, 0.63, 0.47], [6.67, 8.75, 2.16], [9.38, 10.73, 10.08], [7.42, 7.44, 2.9], [3.68, 2.88, 5.31], [9.67, 2.52, 6.92], [2.24, 6.59, 1.17], [1.42, 4.21, 7.03], [4.54, 4.12, 3.16]], "Co": [[2.6, 10.07, 5.82], [4.67, 6.58, 9.69], [4.55, 8.77, 10.39], [1.97, 7.94, 6.11], [9.82, 9.18, 8.8], [8.86, 4.01, 3.52], [0.48, 0.48, 9.31], [10.78, 7.62, 7.19], [2.24, 8.5, 1.01], [8.0, 3.06, 1.37], [0.54, 6.69, 0.04], [8.61, 6.52, 8.52], [6.45, 3.44, 3.25], [6.49, 9.89, 0.46], [7.7, 3.11, 6.97], [2.34, 0.47, 7.81], [5.99, 8.57, 4.05], [9.18, 6.6, 3.49], [7.89, 1.53, 3.27], [1.41, 4.92, 1.67], [9.21, 1.97, 5.11]], "Fe": [[4.39, 10.28, 4.26], [0.62, 4.04, 10.36], [6.21, 6.32, 7.86], [6.27, 10.71, 2.73], [3.89, 5.19, 1.27], [2.53, 2.16, 9.62], [5.13, 2.43, 7.81], [9.26, 3.94, 8.79], [5.1, 3.19, 1.14], [9.73, 4.87, 1.15], [2.63, 2.91, 1.1], [0.1, 7.65, 4.74], [4.51, 9.07, 2.0], [8.39, 0.53, 1.12], [1.34, 5.77, 5.63], [6.62, 8.01, 9.32], [2.82, 2.65, 7.24], [2.27, 1.44, 4.77], [5.63, 3.14, 5.59], [3.96, 0.26, 9.54], [7.7, 10.05, 8.7], [1.91, 0.53, 0.75], [4.19, 3.85, 9.68], [2.56, 5.56, 10.09], [0.34, 7.27, 2.26], [4.36, 0.83, 1.41], [0.26, 5.05, 3.61], [2.59, 3.65, 3.52], [0.64, 5.62, 8.38], [0.5, 2.96, 5.49], [4.26, 0.94, 6.25], [0.12, 9.43, 0.4], [0.41, 2.7, 8.21], [9.52, 2.32, 10.49], [7.63, 5.47, 2.24], [9.11, 1.19, 8.33], [4.59, 1.93, 3.59], [5.76, 6.97, 1.55]], "Y": [[6.49, 5.72, 4.83], [10.78, 2.2, 2.57], [6.9, 4.99, 10.35], [4.84, 8.77, 6.96], [3.22, 6.79, 3.65], [9.6, 5.04, 6.12], [8.98, 9.57, 3.3], [1.73, 9.83, 3.19], [10.75, 10.65, 6.39], [6.67, 1.66, 9.94], [3.7, 5.43, 7.16], [8.22, 8.2, 6.41], [6.98, 0.56, 5.82], [8.62, 7.83, 0.46], [1.99, 8.58, 9.04]]}}, "density": {"method": "The volume that VASP's r²SCAN gave after the learned potential's quench.", "known_error": "Against 31 measured amorphous metals it was 3% high on average, and its root-mean-square error in a change was 9%.", "g_per_cm3": 6.54}}